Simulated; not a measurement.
{"formula": "Cs2Tl3Pb", "space_group": "C2/c", "property": "plasma frequency and Fermi velocity", "method": {"name": "r²SCAN", "program": "The DFT code and BoltzTraP2 26.3.1", "known_error": "In our tests on 28 metals, its plasma frequencies missed the measured ones by 13% in the median and were mostly too high, most of all in the magnets Fe and FeSn, at 1.7 and 2.6 times the measured."}, "notes": ["BoltzTraP2 interpolated the bands from 7098 irreducible k-points. The sums over the Fermi surface are at 300 K, without spin–orbit coupling. The plasma frequency is Drude's, unscreened. All electrons are taken to have one mean free path λ, which isn't calculated. Correlations that make electrons heavier are left out."], "caution": "Some of these results are doubtful; see the notes after them.", "structure": {"cell": {"a": 15.506, "b": 8.398, "c": 8.442, "beta": 105.79}, "sites": [["Cs", "8f", 0.1597, 0.0016, 0.08], ["Tl", "4e", 0, 0.2996, 0.25], ["Tl", "8f", 0.1184, 0.5003, 0.0592], ["Pb", "4e", 0, 0.6937, 0.25]], "relaxed_in": "r²SCAN", "starting_structure": "a calculated one from the Alexandria database"}, "values": {"plasma_frequency_eV": 3.23, "rms_fermi_velocity_1e5_m_per_s": 6.88, "resistivity_times_mean_free_path_1e-16_ohm_m2": 34.0, "lowest_plasma_frequency_eV": 0.43, "highest_plasma_frequency_eV": 5.54, "resistivity_times_mean_free_path_along_best_axis_1e-16_ohm_m2": 11.7, "resistivity_times_mean_free_path_along_worst_axis_1e-16_ohm_m2": null}, "ground_state": {"method": "r²SCAN", "program": "dft", "energy_above_hull_meV_per_atom": 29, "magnetic_order": "none"}, "notes_on_the_results": {"notes": ["The plasma frequency is 5.54 eV along c, 0.66 along b and 0.43 normal to the bc plane, with a root mean square of 3.23. On their own k-mesh, these sums have 0.37 states per eV and atom at the Fermi level.", "The resistivity times λ is 11.7 × 10⁻¹⁶ Ω m² along c, 550 along b and 1500 normal to the bc plane, with a harmonic mean of 34.0. A product of over 999 isn't given as a value, since it is only rough, and the k-mesh's noise can make it far too low.", "Its free electrons move almost only along one direction. Such a metal often opens a gap by a Peierls distortion, which needs a larger cell or less symmetry than the relaxation allows.", "The remaining notes are on the crystal's structure and ground state.", "Spin–orbit coupling takes the ground state's density of states at the Fermi level from 0.35 to 0.58 per eV per atom. So large a change may come from a sharp peak, and is then unreliable."]}, "run_times": {"this_property": ["r²SCAN single point with band energies, 13 runs (12 atoms, 96 k-points): from 16 s (bands at 44 k-points) to 4.2 min (bands at 2,414 k-points) on 16 vCPUs, summing to 16 min.", "BoltzTraP2, band interpolation and Boltzmann transport, 5 runs (12 atoms): from 3 s (5 bands, 44 irreducible k-points) to 23 s (6 bands, 2,414 irreducible k-points) on 4 vCPUs (AMD EPYC), summing to 37 s.", "BoltzTraP2, band interpolation and Boltzmann transport (12 atoms, 6 bands, 7,098 irreducible k-points): 2.0 min on 32 vCPUs (Intel Xeon).", "Together these used 5.2 vCPU-hours."]}}